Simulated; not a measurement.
{"formula": "RbNiCrCl6", "space_group": "P312", "property": "magnetic ground state among collinear orders", "method": {"name": "r²SCAN+U+rVV10 (U = 2.4 eV on Ni and 1 eV on Cr)", "program": "dft", "known_error": "On oxides and halides with a U in our tests, it told rightly whether a magnet has a net moment or is an antiferromagnet in 158 of 184, missed measured ordered moments by 0.3 μB on average, and gave an order to 10 of 11 that really have none. Its competing phases and elements may have used any of our builds. Put on one zero, their energies agreed within 0.13 meV per atom in nine of ten, but about one magnetic run in fifty ended in another state."}, "notes": ["The moments are spins alone, and a site's is that within a sphere whose radius is about 0.4 of its atom's shortest bond.", "In our tests on five chlorides and bromides, the gap in r²SCAN with a U was up to 1.5 eV too narrow."], "caution": "Some of these results are doubtful; see the notes after them.", "values": {"magnetic_order": "ferrimagnetic", "kind_of_order_is_decided_in_this_method": false, "net_moment_μB_per_formula_unit": 1.0, "magnetisation_T": 0.048, "site_moments_μB": {"Ni": -1.67, "Cr": 2.74, "Cl": -0.06}, "list_of_orders": [{"order": "spins opposed in all of the Cr–Ni pairs at 3.55 Å and all of the Ni–Ni pairs at 7.35 Å", "energy_meV_per_magnetic_atom": -10.4}, {"order": "the ground state's order (spins opposed in all of the Cr–Ni pairs at 3.55 Å and none of the Ni–Ni pairs at 7.35 Å)", "energy_meV_per_magnetic_atom": -10.4}, {"order": "spins opposed in 2/3 of the Cr–Ni pairs at 3.55 Å and none of the Ni–Ni pairs at 7.35 Å", "energy_meV_per_magnetic_atom": -6.8}, {"order": "parallel spins", "energy_meV_per_magnetic_atom": 0}]}, "structure": {"cell": {"a": 6.144, "c": 7.353}, "sites": [["Rb", "1a", 0, 0, 0], ["Ni", "1d", "1/3", "2/3", 0.5], ["Cr", "1f", "2/3", "1/3", 0.5], ["Cl", "6l", 0.3667, 0.0061, 0.3165]], "relaxed_in": "r²SCAN+U+rVV10 (U = 2.4 eV on Ni and 1 eV on Cr)", "starting_structure": "a calculated one from the Alexandria database"}, "ground_state": {"method": "r²SCAN+U+rVV10", "program": "dft", "energy_above_hull_meV_per_atom": 36}, "notes_on_the_results": {"notes": ["By their coarse meshes of k-points, the list's energies can be several meV off.", "The magnetic order is undecided, since the lowest states are too close to rank with confidence. One of them has opposed spins and no net moment, and the values are for another. Spins are opposed in all of the Cr–Ni pairs at 3.55 Å.", "This is the lowest state found from nine collinear starts. The list's distances and energies, per Ni or Cr atom, are from rougher runs with fewer k-points, on the structure relaxed from parallel spins. With the full k-points, and relaxed only where that promised a gain, this state lies 10.4 meV per Ni or Cr atom below parallel spins. Relaxing this order promised next to no gain, so its structure is the one to which the parallel start relaxed. The list leaves out further states, from −6.7 up."]}}